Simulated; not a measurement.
{"formula": "NiC2N2H4S4", "space_group": "P2_1/c", "property": "relaxed structure and formation energy", "method": {"name": "r²SCAN+rVV10", "program": "dft", "known_error": "On molecular and organic crystals with hydrogen in our tests, none with a Hubbard U, it put 14 formation energies 0.1 eV per atom below their measured enthalpies, and made volumes 5% too small, on average. Its competing phases and elements may have used any of our builds. Put on one zero, their energies agreed within 0.13 meV per atom in nine of ten, but about one magnetic run in fifty ended in another state."}, "notes": ["The hull is built from a list of measured and predicted phases of these elements, in the same method. Most of those were relaxed by a learned potential and then loosely by DFT, which in a few left the potential's cell as it was.", "In our tests the cohesive energies of 22 transition metals missed by 0.4 eV per atom on average, and a compound carries its elements' errors in proportion.", "The formation energy leaves out zero-point energy, which matters with so much hydrogen, and in our tests those of compounds rich in N–H bonds lay 0.06 to 0.19 eV per atom below their measured enthalpies.", "The cohesive energy is relative to free atoms, and not to free molecules.", "A label such as C1 counts that element's sites, in the structure's order.", "The formation energy is relative to ferromagnetic fcc Ni, graphite, N₂ molecules, H₂ molecules and orthorhombic S₈.", "Another structure of this formula may hold other molecules, as an isomer does, and then isn't a form of the same compound."], "caution": "Some of these results are doubtful; see the notes after them.", "values": {"formation_energy_eV_per_atom": -0.15, "energy_above_hull_meV_per_atom": 132, "cohesive_energy_eV_per_atom": 4.12, "band_gap_eV": 1.54, "gap_is_direct": false, "least_direct_gap_eV": 1.56, "density_g_per_cm3": 2.2, "volume_Å3_per_atom": 14.12, "magnetic_order": "none", "dimensions_of_bonding": 0, "is_polar": false, "nearest_neighbours_Å": {"N–H": 1.01, "C–N": 1.31, "C–S": 1.71, "Ni–S": 2.19}, "neighbours": {"Ni": "4 S (1 at 2.19, 2 at 2.20 and 1 at 2.21 Å) [NiS₄ square, angles 79 to 102°]", "C1 and C2": "1 N at 1.31 to 1.32 Å and 2 S at 1.71 to 1.72 Å", "N1 and N2": "2 H at 1.01 to 1.02 Å (117° apart) and 1 C at 1.31 to 1.32 Å", "H1, H3 and H4": "1 N at 1.02 Å, facing 1 S at 2.36 to 2.50 Å (N–H···S 156 to 164°)", "H2": "1 N at 1.01 Å, facing 1 S at 2.76 Å (N–H···S 142°)", "S1, S2, S3 and S4": "1 C at 1.71 to 1.72 Å and 1 Ni at 2.19 to 2.21 Å (C–S–Ni 85 to 86°)"}, "shortest_distances_of_other_pairs_Å": {"Ni–Ni": 3.88}, "lowest_mixture_of_other_formulas": [{"formula": "(NH4)2S5", "space_group": "P2_1/c", "share_of_atoms": 0.462, "formation_energy_eV_per_atom": -0.3, "structure_is_from": "the Materials Project"}, {"formula": "NiS2", "space_group": "Pa-3", "share_of_atoms": 0.231, "formation_energy_eV_per_atom": -0.46, "structure_is_from": "the Materials Project"}, {"formula": "C3H6N6", "space_group": "P2_1/c", "share_of_atoms": 0.154, "formation_energy_eV_per_atom": -0.23}, {"formula": "C", "share_of_atoms": 0.123}, {"formula": "N2", "space_group": "P4_2/mnm", "share_of_atoms": 0.031, "formation_energy_eV_per_atom": -0.047, "structure_is_from": "the Materials Project"}], "energy_above_that_mixture_meV_per_atom": 132}, "measured": ["Measured at an unlisted temperature: a = 8.921 Å, b = 9.825 Å, c = 11.280 Å and β = 128.94° (Gasparri et al., Acta Crystallographica 23, 384, 1967; COD 2310389). The relaxed volume is 4.5% smaller. In the measured cell, the relaxed fractional coordinates put every atom within 0.14 Å of its measured place. One C atom's nearest N in the measured crystal lies at 1.38 Å, and in the relaxed one those two lie 1.31 Å apart. Either the calculation or the measurement may be at fault, since published coordinates are often much less sure than the cell.", "Measured: volume 14.79 Å³/atom (diffraction).", "Measured: volume 14.81 Å³/atom (100 K, diffraction)."], "structure": {"cell": {"a": 8.903, "b": 9.428, "c": 11.218, "beta": 128.76}, "sites": [["Ni", "4e", 0.2153, 0.1058, 0.1727], ["C", "4e", 0.0988, 0.7025, 0.372], ["C", "4e", 0.465, 0.5108, 0.2766], ["N", "4e", 0.2546, 0.7512, 0.895], ["N", "4e", 0.3129, 0.0428, 0.7541], ["H", "4e", 0.2149, 0.1021, 0.6599], ["H", "4e", 0.2655, 0.7447, 0.3103], ["H", "4e", 0.3, 0.0392, 0.8381], ["H", "4e", 0.3513, 0.6892, 0.9874], ["S", "4e", 0.0526, 0.723, 0.4985], ["S", "4e", 0.0844, 0.1116, 0.2857], ["S", "4e", 0.3583, 0.1092, 0.0688], ["S", "4e", 0.4839, 0.5062, 0.8469]], "relaxed_in": "r²SCAN+rVV10", "before_relaxation": {"source": "a measured one from the Crystallography Open Database", "space_group": "P2_1/c", "cell": {"a": 8.921, "b": 9.825, "c": 11.28, "beta": 128.94}, "sites": [["Ni", "4e", 0.218, 0.1059, 0.1729], ["C", "4e", 0.0941, 0.705, 0.3756], ["C", "4e", 0.4663, 0.508, 0.2742], ["N", "4e", 0.2538, 0.7434, 0.899], ["N", "4e", 0.306, 0.0469, 0.749], ["H", "4e", 0.21, 0.104, 0.653], ["H", "4e", 0.273, 0.741, 0.319], ["H", "4e", 0.284, 0.032, 0.828], ["H", "4e", 0.356, 0.691, 0.998], ["S", "4e", 0.0477, 0.7243, 0.4982], ["S", "4e", 0.0841, 0.1179, 0.2835], ["S", "4e", 0.3652, 0.1045, 0.0723], ["S", "4e", 0.4848, 0.509, 0.847]]}}, "notes_on_the_results": {"notes": ["DFT reaches this structure both by itself and after a learned potential has taken the relaxation's first steps. No distortion of lower symmetry was looked for, except any that an order of spins or orbitals brings, so the crystal may be unstable against one.", "Through its 4 S, Ni shares edges with 2 C. Through its 1 N and 2 S, each C shares an edge with 1 Ni.", "The strongest bonds, judged by their lengths, form separate NiC₂N₂H₄S₄ groups, and the shortest contact between those is H–S at 2.36 Å. Between atoms other than H it is S–S at 3.26 Å.", "Another structure of this formula, a measured one (COD 2202012) in space group P2_1/c too, lies 1 meV per atom above the crystal, which counts as a tie, and has nearly the same volume.", "No moments survive from a start with parallel spins.", "The band gap is indirect, from the zone-boundary point k = (0.5, 0.5, 0) to a point near k = (0.26, 0.02, −0.2). The least direct gap lies at a point near k = (0.3, 0.06, −0.22). Here k is in the reciprocal axes of the conventional cell.", "In our tests on crystals of molecules, so narrow a gap in r²SCAN+rVV10 was typically 40 to 50% narrower than HSE06's."]}, "run_times": {"relaxation_and_ground_state": ["The learned potential PET-OMat, first guess at the structure, which DFT may not use (52 atoms): 17 s on 4 vCPUs (AMD EPYC).", "r²SCAN+rVV10 single point, 2 runs (52 atoms, 16 k-points, spin-polarised): 22 to 24 s each on 16 vCPUs (Intel Xeon).", "r²SCAN+rVV10 relaxation, 5 runs (52 atoms): from 24 s (60 k-points, 2 steps) to 59 s (16 k-points, 11 steps) on 16 vCPUs (Intel Xeon), summing to 2.9 min.", "r²SCAN+rVV10 single point with band energies, 3 runs (52 atoms, 16 k-points): from 18 s (bands at 15 k-points) to 76 s (bands at 69 k-points) on 16 vCPUs (Intel Xeon), summing to 2.2 min.", "Together these used 95 vCPU-minutes."]}}